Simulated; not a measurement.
{"formula": "Rb3BeCl5", "space_group": "I4/mcm", "property": "refractive index and optical absorption", "method": {"name": "r²SCAN+rVV10 by independent particles, moved to HSE06's gap, without excitons, local fields, phonons or spin–orbit coupling", "program": "dft", "known_error": "In our tests on 54 crystals with direct gaps over 1.2 eV, it missed the refractive index measured below the gap by 3% on average, while Abbe numbers were about a quarter too high, and absorption near the edge was often only half the measured."}, "notes": ["The onsets rest on HSE06's gap, which is too narrow in such halides, and leave out excitons, which lower a real edge and so take back part of that error. In our tests on five, that gap lay from 1.5 eV under the measured edge of absorption to 0.3 above it.", "The remaining notes are on the crystal's structure and ground state.", "The gap of a halide in r²SCAN+rVV10 is typically 25 to 35% too narrow, by our tests."], "structure": {"cell": {"a": 8.672, "c": 13.314}, "sites": [["Rb", "4a", 0, 0, 0.25], ["Rb", "8h", 0.1654, 0.6654, 0], ["Be", "4b", 0, 0.5, 0.25], ["Cl", "4c", 0, 0, 0], ["Cl", "16l", 0.1342, 0.6342, 0.3391]], "relaxed_in": "r²SCAN+rVV10", "starting_structure": "a calculated one from the Alexandria database"}, "values": {"refractive_index_at_long_wavelengths": 1.62, "electronic_permittivity": 2.63, "refractive_index_at_589_nm": 1.64, "birefringence_at_long_wavelengths": 0.001, "birefringence_at_589_nm": 0.001, "abbe_number": 55, "onset_of_direct_absorption_at_1_per_μm_eV": 6.78, "onset_above_band_gap_eV": 0.16, "onset_of_direct_absorption_at_10_per_μm_eV": 7.87, "direct_absorption_at_589_nm_per_μm": 0, "efficiency_of_an_ideal_solar_cell_0.5_μm_thick_by_direct_absorption_percent": 0.0}, "ground_state": {"method": "r²SCAN+rVV10", "program": "dft", "energy_above_hull_meV_per_atom": 0, "magnetic_order": "none"}, "notes_on_the_results": {"notes": ["Every transition is moved up by 0.74 eV, which makes the least direct gap 6.72 eV, as in HSE06. The band gap in HSE06 is 6.62 eV, and without phonons nothing is absorbed between the two.", "The transition across r²SCAN+rVV10's least direct gap, at Γ, is allowed: its Kane energy 2|p|²/m is 2.26 eV, as a mean over polarisations (3.4 across c and 0.00 along c). That is summed over the 2 transitions within about 0.03 eV of the lowest. Another strong transition lies only 0.04 eV higher, and isn't counted.", "The polarisations' onsets lie close together: their spread, from where one reaches 1 per μm to where all do, is 0.03 eV.", "Up to 14 eV, the mean ε₂, smoothed by 0.1 eV, has peaks of 4.0 at 9.3 eV, 3.9 at 9.9 eV, 3.9 at 11.0 eV and 3.7 at 11.7 eV."]}, "run_times": {"this_property": ["HSE06 single point with band energies (18 atoms, 16 k-points, bands at 3 k-points): 17 s on 16 vCPUs (AMD EPYC).", "r²SCAN+rVV10 single point with independent-particle optics (18 atoms, 75 k-points, 161 bands, k·p interpolation between the k-points): 67 s on 4 vCPUs (AMD EPYC).", "r²SCAN+rVV10 single point with independent-particle optics (18 atoms, 75 k-points, 1 k-point for the optics, 56 empty bands): 35 s on 4 vCPUs (AMD EPYC).", "Together these used 11 vCPU-minutes."]}}